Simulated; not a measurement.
{"formula": "SrGa2S4", "space_group": "Fddd", "property": "relaxed structure and ground state", "method": {"name": "optB86b-vdW", "program": "VASP 6.6.1", "in_general": "The crystal is relaxed with density functional theory in VASP, a plane-wave PAW code, using optB86b-vdW, a nonlocal van der Waals functional, with spin. DFT starts from a learned potential's guess (PET-MAD or PET-OMat) where that lies near the starting structure, and from the starting structure too where the guess goes far. A few collinear magnetic orders are tried wherever a moment survives, and the relaxation keeps the starting symmetry unless such an order lowers it. All this is at 0 K, for perfectly ordered crystals, without zero-point energy, spin–orbit coupling or a Hubbard U. VASP gives the energies, forces and stresses, and our own optimiser moves the atoms and the cell, with the stress corrected for the finite cutoff."}, "structure": {"origin_choice": 2, "cell": {"a": 12.256, "b": 20.509, "c": 20.801}, "sites": [["Sr", "8a", 0.125, 0.125, 0.125], ["Sr", "8b", 0.125, 0.125, 0.625], ["Sr", "16g", 0.125, 0.125, 0.373], ["Ga", "32h", 0.0858, 0.3041, 0.2498], ["Ga", "32h", 0.1238, 0.2622, 0.7505], ["S", "32h", 0.0011, 0, 0.9162], ["S", "32h", 0.0012, 0.2504, 0.6666], ["S", "32h", 0.0029, 0.3442, 0.4989], ["S", "32h", 0.0154, 0.0798, 0.7511]], "relaxed_in": "optB86b-vdW", "starting_structure": "a calculated one from the Materials Project", "before_relaxation": {"space_group": "Fddd", "origin_choice": 2, "cell": {"a": 12.242, "b": 20.575, "c": 20.993}, "sites": [["Sr", "8a", 0.125, 0.125, 0.125], ["Sr", "8b", 0.125, 0.125, 0.625], ["Sr", "16g", 0.125, 0.125, 0.3733], ["Ga", "32h", 0.0857, 0.3034, 0.2499], ["Ga", "32h", 0.1235, 0.2628, 0.7504], ["S", "32h", 0.001, 0, 0.9179], ["S", "32h", 0.0011, 0.2503, 0.6683], ["S", "32h", 0.0061, 0.3452, 0.499], ["S", "32h", 0.0149, 0.0772, 0.751]]}}, "values": {"volume_Å3_per_atom": 23.34, "density_g_per_cm3": 3.61, "formation_energy_eV_per_atom": -1.245, "band_gap_eV": 2.75, "least_direct_gap_eV": 2.76, "magnetic_order": "none"}, "notes_on_the_results": {"notes": ["Relaxed SrGa₂S₄: space group Fddd, 56 atoms in the primitive cell, 23.34 Å³ per atom, 3.61 g/cm³", "Neighbours: Sr1, Sr2 and Sr3 have 8 S at 3.08 to 3.12 Å. Ga1 and Ga2 have 4 S at 2.26 to 2.32 Å [GaS₄, with angles of 97 to 124°]. S1 and S2 have 2 Ga at 2.31 to 2.32 Å (82 to 83° apart) and 2 Sr at 3.09 to 3.12 Å. S3 and S4 have 2 Ga at 2.26 to 2.32 Å (112° apart) and 2 Sr at 3.08 to 3.09 Å. The shortest Ga–Ga distance is 3.06 Å and Sr–Ga 3.84 Å.", "Formation energy: −1.245 eV per atom, from fcc Sr (space group Fm-3m), α-Ga (space group Cmce) and orthorhombic S₈ (space group Fddd).", "Magnetism: no moments survive from a start with parallel spins.", "Band gap (optB86b-vdW): 2.75 eV, indirect, from a point near k = (0, 0.73, 0) to a point near k = (0, 0.33, 0). At their nearest, the two edges' k-points lie 0.12 Å⁻¹ apart. The least direct gap is 2.76 eV, at a point near k = (0, 0.44, 0). Here k is in the reciprocal axes of the conventional cell."]}, "run_times": {"this_calculation": ["The learned potential PET-MAD, first guess at the structure, which DFT may not use (56 atoms): 9 s on 4 vCPUs (AMD EPYC).", "VASP, optB86b-vdW single point, 2 runs (56 atoms): 9.8 min (16 k-points) and 11 min (4 k-points, spin-polarised, light settings) on 32 vCPUs (AMD EPYC).", "The learned potential PET-OMat, finite-difference Hessian to precondition DFT's relaxation (56 atoms): 13 s on 4 vCPUs (AMD EPYC).", "VASP, optB86b-vdW relaxation (56 atoms, 4 k-points, 4 steps): 14 min on 32 vCPUs (AMD EPYC).", "VASP, optB86b-vdW single point with band energies (56 atoms, 2×2×2 k-mesh, bands at 57 k-points): 31 min on 32 vCPUs (Intel Xeon).", "Together these used 35 vCPU-hours."]}}